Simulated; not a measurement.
{"formula": "CaMg2(SO4)3", "space_group": "P6_3/m", "property": "thermal expansion", "method": {"name": "harmonic phonons by finite displacements in r²SCAN", "program": "Our DFT code for the forces and phonopy 4.13 for the interpolation, with our own scripts for the force constants and sums", "known_error": "In our tests of r²SCAN, 11 of 136 crystals with a measured structure had an imaginary mode, and in 7 crystals whose lowest mode was at 20i to 73i cm⁻¹, VASP's lay within 9 cm⁻¹ of it."}, "notes": ["The remaining notes are on the crystal's structure and ground state.", "The gap in r²SCAN is typically 20 to 30% too narrow, by our tests."], "caution": "Some of these results are doubtful; see the notes after them.", "values": {"mean_linear_expansion_at_300_K_1e-6_per_K": null}, "structure": {"cell": {"a": 8.323, "c": 7.381}, "sites": [["Ca", "2b", 0, 0, 0], ["Mg", "4f", "1/3", "2/3", 0.0484], ["S", "6h", 0.3624, 0.033, 0.25], ["O", "6h", 0.0441, 0.203, 0.25], ["O", "6h", 0.1254, 0.5235, 0.25], ["O", "12i", 0.1442, 0.7052, 0.5854]], "relaxed_in": "r²SCAN", "starting_structure": "a calculated one from the Materials Project"}, "ground_state": {"method": "r²SCAN", "program": "our DFT code", "energy_above_hull_meV_per_atom": 6, "magnetic_order": "none"}, "notes_on_the_results": {"notes": ["No expansion was calculated, since the quasi-harmonic approximation needs every phonon to be real.", "There are imaginary modes at 2 of the 4 wavevectors that were calculated. The lowest calculated mode is 69i cm⁻¹ at M. It has 52% of its kinetic energy on O and 41% on Ca. Ca moves furthest. So the crystal would distort at 0 K, unless zero-point motion prevents it. Heat can make such a structure stable, which harmonic phonons can't show."]}, "run_times": {"this_property": ["Our DFT code, r²SCAN single point (36 atoms, 48 k-points): 23 s on 4 vCPUs (AMD EPYC).", "Our DFT code, r²SCAN single point, 91 runs: from 16 s (36 atoms, 48 k-points) to 63 s (72 atoms, 24 k-points) on 16 vCPUs (AMD EPYC), summing to 50 min.", "Our DFT code, r²SCAN DFPT permittivity and Born charges with their ground state (36 atoms, 3×3×3 k-mesh, further k-points of its own for the field's response): 21 s on 16 vCPUs (AMD EPYC).", "phonopy, phonon spectrum and thermal properties from given force constants (36 atoms): 26 s on 4 vCPUs (Intel Xeon).", "phonopy, phonon density of states from given force constants (36 atoms): 8 s on 4 vCPUs (Intel Xeon).", "Together these used 13 vCPU-hours."]}}